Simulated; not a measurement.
{"formula": "Cs3KCd2Sn2", "space_group": "Pm", "property": "refractive index and optical absorption", "method": {"name": "r²SCAN by independent particles, moved to HSE06's gap, without excitons, local fields, phonons or spin–orbit coupling", "program": "dft", "known_error": "In our tests on 54 crystals with direct gaps over 1.2 eV, it missed the refractive index measured below the gap by 3% on average, while Abbe numbers were about a quarter too high, and absorption near the edge was often only half the measured."}, "values": {"refractive_index_at_long_wavelengths": 3.2, "electronic_permittivity": 10.2, "refractive_index_at_589_nm": 3.64, "refractive_index_at_589_nm_by_polarisation": {"at 28° from a": 2.96, "along b": 3.75, "at 45° from c": 4.15}, "birefringence_at_long_wavelengths": 0.691, "birefringence_at_589_nm": 1.194, "abbe_number": null, "onset_of_direct_absorption_at_1_per_μm_eV": 0.73, "onset_above_band_gap_eV": 0.07, "onset_of_direct_absorption_at_10_per_μm_eV": 1.54, "direct_absorption_at_589_nm_per_μm": 39, "efficiency_of_an_ideal_solar_cell_0.5_μm_thick_by_direct_absorption_percent": 19.7}, "structure": {"cell": {"a": 7.136, "b": 6.863, "c": 7.636, "beta": 106.99}, "sites": [["Cs", "1a", 0, 0, 0], ["Cs", "1a", 0.3536, 0, 0.6774], ["Cs", "1b", 0.081, 0.5, 0.3614], ["K", "1b", 0.7389, 0.5, 0.6881], ["Cd", "2c", 0.5399, 0.2479, 0.1902], ["Sn", "1a", 0.7836, 0, 0.4424], ["Sn", "1b", 0.3221, 0.5, 0.9239]], "relaxed_in": "r²SCAN", "starting_structure": "a calculated one from the Open Quantum Materials Database"}, "ground_state": {"method": "r²SCAN", "program": "dft", "energy_above_hull_meV_per_atom": 9, "magnetic_order": "none"}, "notes_on_the_results": {"notes": ["Every transition is moved up by 0.16 eV, which makes the least direct gap 0.69 eV, as in HSE06. The band gap in HSE06 is 0.66 eV, and without phonons nothing is absorbed between the two.", "The transition across r²SCAN's least direct gap, at Γ, is weak: its Kane energy 2|p|²/m is 0.21 eV, as a mean over polarisations. The first transition at that point whose mean Kane energy is 1 eV or more lies 1.14 eV higher.", "Some polarisation reaches 1 per μm at 0.69 eV, and at 0.95 eV all of them do, a spread of 0.27 eV. The first polarisation lies at 29° from c and the last along b, 90° apart.", "Up to 8 eV, the mean ε₂, smoothed by 0.1 eV, has peaks of 17 at 2.4 eV and 6.0 at 4.4 eV.", "Light of 589 nm lies above the direct gap, so the index there is the real part of a complex one, which we haven't tested and which can change fast with the wavelength. The mean index doesn't rise from 656 nm to 486, where it is 3.76 and 2.43, so it has no Abbe number.", "Sunlight (AM1.5G) offers 61.1 mA/cm² above the band gap of 0.66 eV, of which a film 500 nm thick on a mirror, with no reflection at its front, absorbs 56.3. With only the radiative loss of a perfect absorber with that gap, a film's efficiency would be 19.7%.", "The onsets share the error of HSE06's gap. In our tests on 27 semiconductors to which it gave under 1 eV, HSE06 missed the measured gap by 0.2 eV on average.", "The remaining notes are on the crystal's structure and ground state.", "At its size, the gap in r²SCAN is typically 20 to 40% too narrow, by our tests, and can be under half the real one."]}, "run_times": {"this_property": ["HSE06 single point with band energies (8 atoms, 40 k-points, bands at 5 k-points): 22 s on 16 vCPUs (AMD EPYC).", "r²SCAN single point with independent-particle optics (8 atoms, 90 k-points, 111 bands, k·p interpolation between the k-points): 2.2 min on 4 vCPUs (Intel Xeon).", "r²SCAN single point with independent-particle optics (8 atoms, 90 k-points, 1 k-point for the optics, 16 empty bands): 58 s on 4 vCPUs (Intel Xeon).", "Together these used 19 vCPU-minutes."]}}